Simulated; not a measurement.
{"formula": "MnIn4SnSe8", "space_group": "R3m", "property": "electric field gradients and quadrupole couplings", "method": {"name": "r²SCAN+rVV10", "program": "dft", "known_error": "In our tests on 74 crystals, none a known magnet or with a U, 83 quadrupole couplings lay typically 10% from the measured ones, but small ones can be far off, and in four salts with nearly degenerate d orbitals Fe's Mössbauer splittings were mostly 1.6 to 3 times too large."}, "notes": ["The gradients are for atoms at rest. Vzz is the tensor's principal value of largest size. A coupling is the size of eQVzz/h, for the isotope's tabulated quadrupole moment Q (Stone, IAEA, INDC(NDS)-0833, 2021). A site's number counts its element's sites in the structure's order.", "Spin–orbit coupling is left out, which can move the gradients at and beside In and Sn. In our tests it moved some heavy elements' by next to nothing, and Bi's in Bi₂Se₃ by over half.", "The gradients are those of the magnetic state, whose order, uneven filling of the orbitals or slight distortion can give a site a gradient or an asymmetry that the structure's symmetry forbids. Where it makes a site's atoms differ, the largest is given. An NQR line leaves out the hyperfine field of that order, which would split it.", "The remaining notes are on the crystal's structure and ground state.", "Without a U, r²SCAN+rVV10 can turn an insulating sulfide or selenide with moments into a metal, as r²SCAN did GaV₄S₈ in our tests, though most such metals had no gap in HSE06 either.", "r²SCAN+rVV10 can give a metal moments that are too large, or that the real one lacks, and can choose the wrong order."], "caution": "Some of these results are doubtful; see the notes after them.", "values": {"sites": {"Mn": {"Vzz_1e21_V_per_m2": 0.25, "asymmetry": 0.0, "isotope": "55Mn", "quadrupole_coupling_size_MHz": 1.96, "highest_NQR_line_MHz": 0.587}, "In1": {"Vzz_1e21_V_per_m2": -3.21, "asymmetry": 0.0, "Vzz_axis": "along c (towards a neighbouring Se)", "isotope": "115In", "quadrupole_coupling_size_MHz": 59.9, "highest_NQR_line_MHz": 9.98}, "In2": {"Vzz_1e21_V_per_m2": -4.06, "asymmetry": 0.45, "Vzz_axis": "towards a neighbouring Se", "isotope": "115In", "quadrupole_coupling_size_MHz": 75.8, "highest_NQR_line_MHz": 12.4}, "Sn": {"Vzz_1e21_V_per_m2": -1.29, "asymmetry": 0.0}, "Se1": {"Vzz_1e21_V_per_m2": 15.3, "asymmetry": 0.0}, "Se2": {"Vzz_1e21_V_per_m2": -5.75, "asymmetry": 0.0}, "Se3": {"Vzz_1e21_V_per_m2": 16.6, "asymmetry": 0.24}, "Se4": {"Vzz_1e21_V_per_m2": 7.22, "asymmetry": 0.19}}}, "structure": {"cell": {"a": 7.978, "c": 19.737}, "sites": [["Mn", "3a", 0, 0, 0], ["In", "3a", 0, 0, 0.3621], ["In", "9b", 0.1544, 0.8456, 0.8291], ["Sn", "3a", 0, 0, 0.5289], ["Se", "3a", 0, 0, 0.2291], ["Se", "3a", 0, 0, 0.7479], ["Se", "9b", 0.155, 0.845, 0.0798], ["Se", "9b", 0.1791, 0.8209, 0.5843]], "relaxed_in": "r²SCAN+rVV10", "starting_structure": "a calculated one from the Alexandria database"}, "ground_state": {"method": "r²SCAN+rVV10", "program": "dft", "energy_above_hull_meV_per_atom": 38, "magnetic_order": "ferromagnetic"}, "notes_on_the_results": {"notes": ["By Löwdin's projections, In1's p orbital along the axis of Vzz holds 0.55 electrons, and the two across it 0.49 each on average; In2's p orbital along the axis of Vzz holds 0.55 electrons, and the two across it 0.53 each on average. These counts move charge from anions to cations, so they compare only between sites with like neighbours, and to about 0.03 electron. In our tests an imbalance of under 0.2 electron followed the gradient poorly.", "At Mn, Sn, Se1, Se2, Se3 and Se4, a coarser mesh of k-points may change the gradient by up to a quarter, or by 0.04 × 10²¹ V/m² where it is small.", "The remaining notes are on the crystal's structure and ground state.", "The crystal's relaxation moved far from the starting structure."]}, "run_times": {"this_property": ["r²SCAN+rVV10 single point with electric field gradients, 2 runs (14 atoms, spin-polarised): 53 s (320 k-points) and 1.7 min (8×8×8 k-mesh) on 16 vCPUs (AMD EPYC).", "r²SCAN+rVV10 single point (14 atoms, 8×8×8 k-mesh, spin-polarised): 1.9 min on 16 vCPUs (AMD EPYC).", "Together these used 71 vCPU-minutes."]}}